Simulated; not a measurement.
{"formula": "Y3Ru2Si4", "space_group": "C2/m", "property": "Bader charges", "method": {"name": "r²SCAN, with Bader's analysis of the density", "program": "our DFT code", "known_error": "In our tests on over 100 crystals, our DFT code's and VASP's mean charges of an element differed by 0.01 e in the median, and by about 0.3 e at most, in perchlorates, where our DFT code's match a calculation with all the electrons."}, "notes": ["Sites are numbered by element in the order of the structure's list, and are given only where an element's atoms differ by 0.05 e or more.", "A Bader charge is not an oxidation state: in a salt it's usually smaller, and in an alloy it also counts how the atoms share the space.", "Our own script averages the atoms' charges, and gives any maximum of the density on a bond between two like atoms of a non-metal or metalloid to those atoms.", "Electrons between the atoms, as in an electride, count as an atom's unless the density has a maximum there."], "structure": {"cell": {"a": 10.68, "b": 4.167, "c": 8.008, "beta": 108.56}, "sites": [["Y", "2a", 0, 0, 0], ["Y", "4i", 0.3837, 0, 0.3037], ["Ru", "4i", 0.3154, 0, 0.6435], ["Si", "4i", 0.1037, 0, 0.4089], ["Si", "4i", 0.2779, 0, 0.9218]], "relaxed_in": "r²SCAN", "starting_structure": "a calculated one from the Alexandria database"}, "values": {"mean_charges_e": {"Y": 1.66, "Ru": -1.33, "Si": -0.58}, "charges_of_unlike_sites_e": {"Si1": -0.25, "Si2": -0.91}, "mean_basin_volumes_Å3": {"Y": 15.2, "Ru": 21.7, "Si": 19.9}}, "ground_state": {"method": "r²SCAN", "program": "our DFT code", "energy_above_hull_meV_per_atom": 43, "magnetic_order": "none"}, "run_times": {"this_property": ["Our DFT code, r²SCAN single point with Bader charges (9 atoms, 576 k-points): 8 s on 16 vCPUs (Intel Xeon)."]}}